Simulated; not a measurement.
{"formula": "CsRhP2S7", "space_group": "C2", "property": "orbital make-up of the electronic states", "method": {"name": "r²SCAN+rVV10, with Löwdin's projections of the states", "program": "our DFT code", "known_error": "In our tests on 61 crystals, our DFT code and VASP agreed within 0.05 eV on a centre and 1 point on a share nine times in ten, but another choice of orbitals often changes a share by 10 to 60% of itself, and typically moves a centre by 0.1 eV, or by 0.3 for an early metal's d and 0.7 for a metal's p."}, "notes": ["Our DFT code projects the states on free atoms' orbitals, made orthogonal by Löwdin's method, and our own script averages over energy, so counts and shares are approximate.", "A shell's centre is the mean energy of the middle 80% of its filled states, over all its element's atoms, and its marks are the means around their 10% and 90% points. Its count includes its share of the bonds, so a formally empty shell has one too.", "Energies are from the valence-band top, and states are counted down to −12 eV, or −17 for Cs 5p, P 3p and S 3p. A shell may have gaps between its marks, so its centre is a mean and needn't be a level. Weight in a distant band can pull a mark far out, and the centre too.", "The shares of the highest filled and the lowest empty state are means over any states that are degenerate with them. Those within 0.3 eV can differ, since a flatter band nearby can outweigh that state.", "The rest of the states lies in shells that aren't named, such as most elements' outer s, or in no orbital, as between the atoms. Most metals' empty p shells aren't projected on, so their neighbours' counts and shares take in part of that weight.", "The empty d shell of Cs isn't projected on, so the other atoms' shares take in part of that weight.", "These states are calculated without spin–orbit coupling, which would split Cs 5p.", "The remaining notes are on the crystal's structure and ground state.", "The gap in r²SCAN+rVV10 is typically 20 to 30% too narrow, by our tests."], "structure": {"cell": {"a": 8.696, "b": 9.481, "c": 6.676, "beta": 96.83}, "sites": [["Cs", "2a", 0, 0, 0], ["Rh", "2b", 0, 0.5868, 0.5], ["P", "4c", 0.2013, 0.2435, 0.5741], ["S", "2b", 0, 0.1145, 0.5], ["S", "4c", 0.1458, 0.4209, 0.7137], ["S", "4c", 0.1629, 0.6145, 0.2368], ["S", "4c", 0.173, 0.76, 0.6631]], "relaxed_in": "r²SCAN+rVV10", "starting_structure": "a calculated one from the Open Quantum Materials Database"}, "values": {"filled_shells": {"Cs 5p": {"electrons_per_atom": 6.0, "centre_eV": -7.68, "lower_mark_eV": -7.9, "upper_mark_eV": -7.2}, "Rh 4d": {"electrons_per_atom": 7.9, "centre_eV": -2.35, "lower_mark_eV": -5.1, "upper_mark_eV": -0.3}, "P 3p": {"electrons_per_atom": 2.8, "centre_eV": null, "lower_mark_eV": null, "upper_mark_eV": -3.6}, "S 3p": {"electrons_per_atom": 4.5, "centre_eV": -2.93, "lower_mark_eV": -6.6, "upper_mark_eV": -0.6}}, "shares_within_0.3_eV_of_the_valence_band_top_percent": {"S 3p": 60, "Rh 4d": 36, "P 3p": 1, "the rest": 3}, "shares_within_0.3_eV_of_the_conduction_band_bottom_percent": {"S 3p": 41, "Rh 4d": 39, "P 3p": 7, "the rest": 13}, "shares_of_the_highest_filled_state_percent": {"S 3p": 59, "Rh 4d": 38, "the rest": 2}, "shares_of_the_lowest_empty_state_percent": {"Rh 4d": 40, "S 3p": 38, "P 3p": 7, "the rest": 15}}, "ground_state": {"method": "r²SCAN+rVV10", "program": "our DFT code", "energy_above_hull_meV_per_atom": 7, "magnetic_order": "none"}, "notes_on_the_results": {"notes": ["Part of P 3p lies far down, among the s bands, which pull its lower mark down to −13.6 eV, and can pull its centre too, which comes out at −8.02 eV, so neither is given as a value.", "The highest energy at which Cs 5p holds most of the states is −7.44 eV, and the next band begins 1.10 eV above that."]}, "run_times": {"this_property": ["Our DFT code, r²SCAN+rVV10 single point with density of states (11 atoms, 4×4×4 k-mesh, 9×9×9 k-mesh for the density of states): 22 s on 16 vCPUs (AMD EPYC)."]}}